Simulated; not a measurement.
{"film": "amorphous InGaZnO₄", "defect": "none", "method": "Plane-wave PAW DFT in VASP 6.6.1, with the potentials In_d, Ga_d_GW, Zn, O and H, at 450 eV, in a periodic amorphous cell of about 72 metal atoms, made self-consistent at the one k-point (¼, ¼, ¼). Each run begins with a rough one in PBEsol, which in a charged cell gives a BRMIX warning, as it starts from neutral atoms. Every run is a single point at a structure that r²SCAN relaxed in our DFT code, in a cell that a learned potential had quenched. The O K edge is the absorption of X-rays by one O's 1s electron, in the dipole approximation, as the mean of three polarisations. The cell is made self-consistent, without spin, with a whole 1s electron or half of one taken from that O and from the cell, in the meta-GGA r²SCAN or LAK. With that density held, the empty levels are found at four special k-points. A line's energy is its level, plus the cost in total energy of the whole hole in the same functional, plus one constant for each method, which puts crystalline ZnO's highest peak at 537.6 eV, the median of seven published spectra, which span 1.1 eV. Lines are Gaussians, 1 eV wide at half height, and there are no vibrations or excitations of a second electron. Everything is for 528 to 548 eV. The edge is where the cross-section first reaches 0.25 Mb, the mean energy is weighted by it, and a peak is a maximum that stands out by 3% of the highest. An initial-state shift is the depth of r²SCAN's 1s level with no hole, less the mean in the perfect cell. The O were drawn at random. In, Ga and Zn count as bonded to O within 2.65, 2.35 and 2.5 Å, and to H within 2.45, 2.2 and 2.25, and H to O within 1.3.", "film's_making": "The film is modelled by 8 cubic, periodic and stoichiometric cells of 168 atoms, with no surface and no hydrogen of their own. A learned potential cooled each from a melt, at 10 K/ps from 1,900 to 700 K, at no pressure. r²SCAN relaxed the cells to zero pressure, though a cube keeps a shear stress of about 1 GPa, and aged them: it put a vacancy (neutral, and +2) or a proton at each O, or a hydride beside each metal atom, relaxed, undid that and relaxed again, and kept any form that was over 0.04 eV lower with no O–O or metal–metal bond. A wider search can still find lower ones. A sputtered or ALD film isn't made so, and its structure may differ.", "known_errors": "At three sites in r²SCAN with a whole hole, a 3×3×3 mesh in place of the four k-points changed the cross-section by 1% on average, and moved the edge and peaks by at most 0.1 eV, though a faint peak can come or go. No larger cell was tried, and no second code has repeated a spectrum.", "lab_check": "Six measured peaks of crystalline β-Ga₂O₃, In₂O₃ and Mg(OH)₂ were compared with our nearest ones. On the scale that we had fixed beforehand, from the highest peaks of ZnO and MgO, r²SCAN's with a whole hole were 1.0 eV off on average, or 30% of the peaks' spacing, which misses our bar of 15%. That matched different peaks of MgO, so after seeing the spectra we set the scale here on ZnO alone. On it the miss is 0.5 eV (15%) with a whole hole in either functional, which is no fresh test. Half a hole does as well on the oxides, but gives no separate first peak in the hydroxide. The heights weren't checked, and we found no measured spectrum of a film like these or of a defect.", "series": "O K edges: perfect cells of amorphous InGaZnO₄", "cell": {"name": "cell 6", "atoms": "In24 Ga24 Zn24 O96", "side_Å": 12.75, "film's_density_g/cm³": 5.84}, "atoms": [{"O": "atom 99", "neighbours_(and_how_many_O_each_metal_has)": "Ga at 1.94 Å (5 O), In at 2.28 Å (6 O), In at 2.33 Å (5 O), Zn at 2.34 Å (5 O), In at 2.43 Å (6 O)", "initial-state_shift_in_r²SCAN_eV": 0.09, "cross-section_in_Mb_at_every_0.5_eV_from_528_eV": {"r²SCAN, whole hole": "0.00 0.00 0.00 0.00 0.00 0.01 0.04 0.12 0.30 0.56 0.86 1.00 0.91 0.91 0.97 0.83 0.70 0.74 0.89 0.97 0.92 0.86 0.77 0.63 0.56 0.53 0.44 0.34 0.31 0.30 0.30 0.29 0.28 0.26 0.25 0.25 0.25 0.25 0.25 0.24 0.27"}, "peaks_in_eV_(and_Mb)": {"r²SCAN, whole hole": "533.4 (1.00), 534.9 (0.97), 537.4 (0.97)", "r²SCAN, half a hole": "533.4 (0.96), 534.9 (1.01), 537.8 (1.21)", "LAK, whole hole": "533.4 (0.94), 534.9 (0.94), 537.3 (0.91)"}, "edge_eV": {"r²SCAN, whole hole": 531.89, "r²SCAN, half a hole": 531.65, "LAK, whole hole": 531.83}, "mean_energy_eV": {"r²SCAN, whole hole": 537.96, "r²SCAN, half a hole": 538.23, "LAK, whole hole": 537.97}}, {"O": "atom 126", "neighbours_(and_how_many_O_each_metal_has)": "Ga at 1.81 Å (4 O), Zn at 1.97 Å (4 O), In at 2.08 Å (6 O)", "initial-state_shift_in_r²SCAN_eV": -0.2, "cross-section_in_Mb_at_every_0.5_eV_from_528_eV": {"r²SCAN, whole hole": "0.00 0.00 0.00 0.00 0.00 0.01 0.04 0.11 0.26 0.46 0.65 0.84 0.90 0.85 0.91 0.97 0.90 0.79 0.76 0.78 0.79 0.74 0.67 0.60 0.53 0.45 0.43 0.41 0.38 0.38 0.36 0.34 0.34 0.34 0.35 0.39 0.42 0.39 0.36 0.35 0.34"}, "peaks_in_eV_(and_Mb)": {"r²SCAN, whole hole": "533.9 (0.90), 535.5 (0.97), 537.8 (0.79), 546.0 (0.42)", "r²SCAN, half a hole": "535.4 (1.04), 538.0 (1.02), 545.6 (0.49)", "LAK, whole hole": "533.9 (0.87), 535.4 (0.96), 537.8 (0.76), 545.9 (0.40)"}, "edge_eV": {"r²SCAN, whole hole": 531.98, "r²SCAN, half a hole": 531.91, "LAK, whole hole": 531.93}, "mean_energy_eV": {"r²SCAN, whole hole": 538.56, "r²SCAN, half a hole": 538.85, "LAK, whole hole": 538.53}}, {"O": "atom 138", "neighbours_(and_how_many_O_each_metal_has)": "Ga at 1.88 Å (4 O), Zn at 2.04 Å (4 O), Zn at 2.04 Å (5 O), In at 2.14 Å (5 O)", "initial-state_shift_in_r²SCAN_eV": 0.71, "cross-section_in_Mb_at_every_0.5_eV_from_528_eV": {"r²SCAN, whole hole": "0.00 0.00 0.00 0.00 0.00 0.00 0.01 0.04 0.09 0.22 0.43 0.68 0.95 1.09 1.15 1.12 0.96 0.85 0.80 0.78 0.86 0.89 0.82 0.75 0.71 0.57 0.39 0.33 0.32 0.33 0.35 0.34 0.34 0.35 0.36 0.32 0.27 0.27 0.30 0.32 0.34"}, "peaks_in_eV_(and_Mb)": {"r²SCAN, whole hole": "535.1 (1.15), 538.4 (0.89), 544.9 (0.36)", "r²SCAN, half a hole": "535.2 (1.09), 536.4 (1.11), 538.2 (1.09), 539.6 (1.06), 544.5 (0.47)", "LAK, whole hole": "535.1 (1.14), 538.3 (0.85), 545.0 (0.35)"}, "edge_eV": {"r²SCAN, whole hole": 532.59, "r²SCAN, half a hole": 532.4, "LAK, whole hole": 532.58}, "mean_energy_eV": {"r²SCAN, whole hole": 538.52, "r²SCAN, half a hole": 538.84, "LAK, whole hole": 538.49}}, {"O": "atom 120", "neighbours_(and_how_many_O_each_metal_has)": "Zn at 1.91 Å (4 O), Zn at 1.96 Å (5 O), Zn at 1.99 Å (5 O), Zn at 2.07 Å (4 O)", "initial-state_shift_in_r²SCAN_eV": 0.11, "cross-section_in_Mb_at_every_0.5_eV_from_528_eV": {"r²SCAN, whole hole": "0.00 0.00 0.00 0.00 0.00 0.01 0.03 0.09 0.25 0.47 0.65 0.78 0.93 1.02 1.13 1.08 0.89 0.79 0.73 0.62 0.55 0.50 0.47 0.52 0.58 0.57 0.45 0.43 0.55 0.59 0.51 0.48 0.45 0.41 0.39 0.38 0.38 0.36 0.35 0.35 0.36"}, "peaks_in_eV_(and_Mb)": {"r²SCAN, whole hole": "535.1 (1.14), 540.2 (0.59), 542.3 (0.59)", "r²SCAN, half a hole": "535.2 (1.26), 539.9 (0.70), 542.0 (0.72)", "LAK, whole hole": "535.1 (1.12), 540.2 (0.57), 542.3 (0.57)"}, "edge_eV": {"r²SCAN, whole hole": 532.01, "r²SCAN, half a hole": 531.91, "LAK, whole hole": 531.89}, "mean_energy_eV": {"r²SCAN, whole hole": 538.7, "r²SCAN, half a hole": 538.96, "LAK, whole hole": 538.63}}, {"O": "atom 115", "neighbours_(and_how_many_O_each_metal_has)": "Ga at 1.85 Å (4 O), Zn at 2.05 Å (5 O), In at 2.17 Å (5 O), In at 2.42 Å (5 O)", "initial-state_shift_in_r²SCAN_eV": 0.2, "cross-section_in_Mb_at_every_0.5_eV_from_528_eV": {"r²SCAN, whole hole": "0.00 0.00 0.00 0.00 0.00 0.01 0.03 0.11 0.26 0.48 0.73 0.87 0.85 0.85 0.89 0.92 0.90 0.89 0.84 0.80 0.76 0.65 0.53 0.51 0.54 0.52 0.48 0.52 0.53 0.50 0.47 0.40 0.35 0.35 0.33 0.29 0.28 0.27 0.27 0.29 0.30"}, "peaks_in_eV_(and_Mb)": {"r²SCAN, whole hole": "533.6 (0.88), 535.5 (0.92), 540.1 (0.54), 541.9 (0.54)", "r²SCAN, half a hole": "535.2 (1.01), 537.6 (1.07), 541.7 (0.69)", "LAK, whole hole": "533.4 (0.86), 535.5 (0.92), 540.0 (0.52), 541.9 (0.52)"}, "edge_eV": {"r²SCAN, whole hole": 531.97, "r²SCAN, half a hole": 531.86, "LAK, whole hole": 531.91}, "mean_energy_eV": {"r²SCAN, whole hole": 538.43, "r²SCAN, half a hole": 538.73, "LAK, whole hole": 538.38}}, {"O": "atom 74", "neighbours_(and_how_many_O_each_metal_has)": "Ga at 1.89 Å (4 O), Zn at 1.96 Å (4 O), Zn at 1.99 Å (4 O), Zn at 2.00 Å (4 O)", "initial-state_shift_in_r²SCAN_eV": 0.78, "cross-section_in_Mb_at_every_0.5_eV_from_528_eV": {"r²SCAN, whole hole": "0.00 0.00 0.00 0.00 0.00 0.00 0.00 0.01 0.02 0.08 0.21 0.41 0.73 1.13 1.34 1.36 1.31 1.18 1.03 0.96 0.89 0.73 0.60 0.53 0.46 0.43 0.43 0.42 0.39 0.37 0.42 0.47 0.47 0.46 0.43 0.36 0.31 0.28 0.28 0.29 0.28"}, "peaks_in_eV_(and_Mb)": {"r²SCAN, whole hole": "535.3 (1.36), 543.8 (0.47)", "r²SCAN, half a hole": "536.1 (1.41), 544.0 (0.60)", "LAK, whole hole": "535.5 (1.30), 543.9 (0.46)"}, "edge_eV": {"r²SCAN, whole hole": 533.12, "r²SCAN, half a hole": 533.17, "LAK, whole hole": 533.02}, "mean_energy_eV": {"r²SCAN, whole hole": 538.73, "r²SCAN, half a hole": 539.14, "LAK, whole hole": 538.69}}, {"O": "atom 109", "neighbours_(and_how_many_O_each_metal_has)": "Ga at 1.81 Å (4 O), Ga at 1.94 Å (5 O), In at 2.07 Å (5 O)", "initial-state_shift_in_r²SCAN_eV": 0.12, "cross-section_in_Mb_at_every_0.5_eV_from_528_eV": {"r²SCAN, whole hole": "0.00 0.00 0.00 0.00 0.00 0.00 0.02 0.09 0.22 0.37 0.54 0.77 1.01 1.06 0.86 0.66 0.61 0.66 0.69 0.63 0.56 0.56 0.61 0.68 0.75 0.77 0.69 0.56 0.47 0.48 0.54 0.56 0.51 0.44 0.40 0.41 0.41 0.37 0.35 0.33 0.32"}, "peaks_in_eV_(and_Mb)": {"r²SCAN, whole hole": "534.3 (1.08), 536.9 (0.69), 540.3 (0.77), 543.4 (0.57)", "r²SCAN, half a hole": "534.3 (0.98), 536.5 (0.84), 540.5 (0.92), 543.3 (0.72)", "LAK, whole hole": "534.3 (1.02), 536.8 (0.68), 540.4 (0.72), 543.4 (0.54)"}, "edge_eV": {"r²SCAN, whole hole": 532.1, "r²SCAN, half a hole": 532.04, "LAK, whole hole": 532.02}, "mean_energy_eV": {"r²SCAN, whole hole": 539.05, "r²SCAN, half a hole": 539.38, "LAK, whole hole": 539.03}}, {"O": "atom 131", "neighbours_(and_how_many_O_each_metal_has)": "Ga at 1.86 Å (5 O), Zn at 1.97 Å (4 O), Zn at 2.14 Å (5 O), In at 2.20 Å (5 O)", "initial-state_shift_in_r²SCAN_eV": 0.01, "cross-section_in_Mb_at_every_0.5_eV_from_528_eV": {"r²SCAN, whole hole": "0.00 0.00 0.00 0.00 0.00 0.00 0.02 0.06 0.13 0.26 0.50 0.77 0.87 0.94 1.05 0.97 0.83 0.83 0.97 1.03 0.94 0.73 0.62 0.66 0.65 0.56 0.50 0.49 0.48 0.43 0.38 0.35 0.36 0.35 0.31 0.29 0.29 0.29 0.31 0.31 0.30"}, "peaks_in_eV_(and_Mb)": {"r²SCAN, whole hole": "535.0 (1.05), 537.4 (1.03), 539.7 (0.66)", "r²SCAN, half a hole": "535.2 (1.01), 537.5 (1.29)", "LAK, whole hole": "535.0 (1.01), 537.4 (0.98), 539.7 (0.63)"}, "edge_eV": {"r²SCAN, whole hole": 532.46, "r²SCAN, half a hole": 532.37, "LAK, whole hole": 532.33}, "mean_energy_eV": {"r²SCAN, whole hole": 538.59, "r²SCAN, half a hole": 538.96, "LAK, whole hole": 538.56}}], "mean_spectrum_of_those_atoms": {"cross-section_in_Mb_at_every_0.5_eV_from_528_eV": {"r²SCAN, whole hole": "0.00 0.00 0.00 0.00 0.00 0.01 0.03 0.08 0.19 0.36 0.57 0.77 0.89 0.98 1.04 0.99 0.89 0.84 0.84 0.82 0.78 0.71 0.64 0.61 0.60 0.55 0.48 0.44 0.43 0.42 0.42 0.40 0.39 0.37 0.35 0.34 0.32 0.31 0.31 0.31 0.31", "r²SCAN, half a hole": "0.00 0.00 0.00 0.00 0.00 0.02 0.05 0.13 0.23 0.36 0.53 0.66 0.77 0.90 1.02 1.02 0.99 1.00 1.02 1.04 1.01 0.91 0.83 0.81 0.77 0.69 0.62 0.58 0.56 0.54 0.52 0.51 0.48 0.45 0.43 0.40 0.38 0.36 0.36 0.35 0.36", "LAK, whole hole": "0.00 0.00 0.00 0.00 0.00 0.01 0.03 0.09 0.21 0.39 0.59 0.76 0.87 0.96 1.01 0.96 0.86 0.81 0.80 0.78 0.74 0.67 0.61 0.58 0.57 0.53 0.46 0.43 0.42 0.41 0.40 0.39 0.38 0.36 0.34 0.33 0.32 0.30 0.30 0.30 0.31"}, "peaks_in_eV_(and_Mb)": {"r²SCAN, whole hole": "535.0 (1.04)", "r²SCAN, half a hole": "535.2 (1.04), 537.5 (1.04)", "LAK, whole hole": "535.0 (1.01)"}, "edge_eV": {"r²SCAN, whole hole": 532.19, "r²SCAN, half a hole": 532.1, "LAK, whole hole": 532.11}, "mean_energy_eV": {"r²SCAN, whole hole": 538.57, "r²SCAN, half a hole": 538.89, "LAK, whole hole": 538.54}}, "run_times": ["r²SCAN ground state, with core levels and field gradients, in VASP (168 atoms): 497 s on 16 vCPUs (Intel Xeon).", "r²SCAN single point with a core hole, and its absorption at that density, in VASP, 8 runs (168 atoms): 1,827 to 2,683 s each on 16 vCPUs (AMD EPYC, Intel Xeon).", "r²SCAN single point with half a core hole, and its absorption at that density, in VASP, 8 runs (168 atoms): 1,967 to 2,745 s each on 16 vCPUs (AMD EPYC, Intel Xeon).", "LAK single point with a core hole, and its absorption at that density, in VASP, 8 runs (168 atoms): 1,498 to 3,783 s each on 16 vCPUs (AMD EPYC, Intel Xeon).", "LAK ground state, with core levels and field gradients, in VASP (168 atoms): 847 s on 16 vCPUs (AMD EPYC)."]}